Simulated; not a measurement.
{"formula": "Pt3Ga", "space_group": "I4/mcm", "property": "phonon-limited electrical resistivity", "method": {"name": "An attempt at harmonic phonons and their coupling to the electrons by linear response in PBEsol, with spin–orbit coupling", "program": "dft", "known_error": "In our tests on 16 heavy metals it gave 0.6 to 1.3 times the measured resistivities, and typically 0.85 times."}, "notes": ["The second relaxation has no spin–orbit coupling.", "It's in PBEsol since we don't run r²SCAN's linear response with spin–orbit coupling.", "The remaining notes are on the crystal's structure and ground state.", "A measured crystal that otherwise matches it is reported with a distortion to a lower symmetry, which the calculated one lacks."], "values": {"resistivity_300K_microohm_cm": null}, "structure": {"cell": {"a": 5.495, "c": 7.935}, "sites": [["Pt", "4a", 0, 0, 0.25], ["Pt", "8h", 0.2063, 0.7063, 0], ["Ga", "4b", 0, 0.5, 0.25]], "relaxed_in": "r²SCAN", "starting_structure": "a calculated one from the Materials Project"}, "ground_state": {"method": "r²SCAN", "program": "dft", "energy_above_hull_meV_per_atom": 0, "magnetic_order": "none"}, "notes_on_the_results": {"notes": ["No value is given. In PBEsol it has an imaginary harmonic phonon, of 3.9i meV at q = (0, 0, 1) in the reciprocal axes of the cell that is given. The crystal may distort, or be held by its atoms' own motion, or the functional may be wrong. A mode this small can also come from too few k-points. In that phonon, Pt has 81% of the atoms' mean square displacement and Ga 19%. That displacement is 79% in the plane of a and b and 21% along c. Of the mean square motion between Pt and its nearest neighbours (Ga and Pt), 1% is along the bonds and the rest across them. For the linear response, the crystal was first relaxed again in PBEsol, where its volume is 1.5% smaller."]}, "run_times": {"this_property": ["PBEsol single point, 2 runs (8 atoms): 4 s (75 k-points) and 7 s (9×9×9 k-mesh) on 4 vCPUs (AMD EPYC).", "PBEsol relaxation (8 atoms, 7×7×7 k-mesh, 5 steps): 9 s on 4 vCPUs (AMD EPYC).", "PBEsol+SOC DFPT electron–phonon coupling with its ground state, Boltzmann resistivity and Eliashberg equations, stopped early after an imaginary phonon (8 atoms, 128 k-points, 16-point q-mesh): 6.1 min on 60 vCPUs (Intel Xeon).", "Together these used 6.1 vCPU-hours."]}}